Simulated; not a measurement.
{"formula": "CsInNpF6", "space_group": "P312", "property": "electric field gradients and quadrupole couplings", "method": {"name": "r²SCAN+U (U = 1 eV on Np)", "program": "dft", "known_error": "In our tests on 74 crystals, none a known magnet or with a U, 83 quadrupole couplings lay typically 10% from the measured ones, but small ones can be far off, and in four salts with nearly degenerate d orbitals Fe's Mössbauer splittings were mostly 1.6 to 3 times too large."}, "notes": ["The gradients are for atoms at rest. Vzz is the tensor's principal value of largest size. A coupling is the size of eQVzz/h, for the isotope's tabulated quadrupole moment Q (Stone, IAEA, INDC(NDS)-0833, 2021).", "Spin–orbit coupling is left out, which can move the gradients at and beside In and Np. In our tests it moved some heavy elements' by next to nothing, and Bi's in Bi₂Se₃ by over half.", "The gradients are those of the magnetic state, whose order, uneven filling of the orbitals or slight distortion can give a site a gradient or an asymmetry that the structure's symmetry forbids. Where it makes a site's atoms differ, the largest is given. An NQR line leaves out the hyperfine field of that order, which would split it.", "The remaining notes are on the crystal's structure and ground state.", "The ground state's moments on neptunium are the spins alone, without the orbital moments that spin–orbit coupling brings. The real moments on neptunium, and their order, may be quite different, or they may vanish.", "With spin–orbit coupling a gap in r²SCAN+U is usually too narrow, so it needn't be nearer the real one than the gap without.", "r²SCAN+U can choose the wrong magnetic order, or give one to a crystal that really has none."], "caution": "The crystal's structure or ground state is in some doubt; see the notes after the results.", "structure": {"cell": {"a": 6.795, "c": 5.629}, "sites": [["Cs", "1a", 0, 0, 0], ["In", "1d", "1/3", "2/3", 0.5], ["Np", "1f", "2/3", "1/3", 0.5], ["F", "6l", 0.4023, 0.0593, 0.7094]], "relaxed_in": "r²SCAN+U (U = 1 eV on Np)", "starting_structure": "a calculated one from the Alexandria database"}, "values": {"sites": {"Cs": {"Vzz_1e21_V_per_m2": 3.03, "asymmetry": 0.0, "isotope": "133Cs", "quadrupole_coupling_size_MHz": 0.251, "highest_NQR_line_MHz": 0.054}, "In": {"Vzz_1e21_V_per_m2": 2.76, "asymmetry": 0.0, "Vzz_axis": "along c", "isotope": "115In", "quadrupole_coupling_size_MHz": 51.5, "highest_NQR_line_MHz": 8.59}, "Np": {"Vzz_1e21_V_per_m2": null}, "F": {"Vzz_1e21_V_per_m2": 2.72, "asymmetry": 0.51}}}, "ground_state": {"method": "r²SCAN+U", "program": "dft", "energy_above_hull_meV_per_atom": 182, "magnetic_order": "ferromagnetic", "kind_of_order_is_decided_in_this_method": false}, "notes_on_the_results": {"notes": ["In 10²¹ V/m², Vzz comes out as +23.9 (asymmetry 0.00) at Np. That isn't given as a value, since the f shell may be partly filled, and this calculation can't be relied on for which of its orbitals are filled.", "By Löwdin's projections, In's p orbital along the axis of Vzz holds 0.12 electrons, and the two across it 0.18 each on average. These counts move charge from anions to cations, so they compare only between sites with like neighbours, and to about 0.03 electron. In our tests an imbalance of under 0.2 electron followed the gradient poorly.", "The remaining notes are on the crystal's structure and ground state.", "The magnetic order is undecided, since the lowest states are too close to rank with confidence.", "The gap depends on the order: in r²SCAN+U and on the same k-points, another state, with opposed spins and no net moment, has a gap that is 0.06 eV wider.", "The electrons with a U may settle in several states, and this is the lowest that a search found in this cell."]}, "run_times": {"this_property": ["r²SCAN+U single point with electric field gradients (9 atoms, 252 k-points, spin-polarised): 76 s on 4 vCPUs (Intel Xeon).", "r²SCAN+U single point (9 atoms, 252 k-points, spin-polarised): 1.8 min on 4 vCPUs (Intel Xeon).", "Together these used 12 vCPU-minutes."]}}